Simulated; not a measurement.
{"formula": "LaRhPd2Ga4", "space_group": "R-3m", "property": "orbital make-up of the electronic states", "method": {"name": "r²SCAN, with Löwdin's projections of the states", "program": "our DFT code", "known_error": "In our tests on 61 crystals, our DFT code and VASP agreed within 0.05 eV on a centre and 1 point on a share nine times in ten, but another choice of orbitals often changes a share by 10 to 60% of itself, and typically moves a centre by 0.1 eV, or by 0.3 for an early metal's d and 0.7 for a metal's p."}, "notes": ["Our DFT code projects the states on free atoms' orbitals, made orthogonal by Löwdin's method, and our own script averages over energy, so counts and shares are approximate.", "A shell's centre is the mean energy of the middle 80% of its filled states, over all its element's atoms, and its marks are the means around their 10% and 90% points. Its count includes its share of the bonds, so a formally empty shell has one too.", "Energies are from the Fermi level, and states are counted down to −12 eV, or −17 for La 5d, Ga 4s and Ga 4p. A shell may have gaps between its marks, so its centre is a mean and needn't be a level. Weight in a distant band can pull a mark far out, and the centre too.", "Densities of states are of both spins, and are converged to about 5%, except beside narrow peaks and in dips. Those at the Fermi level are averaged over about 0.1 eV, so beside a steep edge they take in its tail.", "The rest of the states lies in shells that aren't named, such as most elements' outer s, or in no orbital, as between the atoms. Most metals' empty p shells aren't projected on, so their neighbours' counts and shares take in part of that weight.", "The d shell of La is wide enough to take in part of the neighbours' states, so its weight in the filled states and at the Fermi level can be too high.", "The f shell of La is empty in the free atom, so its count is mixed in from other states, and its weight in the filled states and at the Fermi level depends much on the projection."], "structure": {"cell": {"a": 4.254, "c": 27.322}, "sites": [["La", "3a", 0, 0, 0], ["Rh", "3b", 0, 0, 0.5], ["Pd", "6c", 0, 0, 0.2314], ["Ga", "6c", 0, 0, 0.134], ["Ga", "6c", 0, 0, 0.4045]], "relaxed_in": "r²SCAN", "starting_structure": "a calculated one from the Alexandria database"}, "values": {"filled_shells": {"La 5d": {"electrons_per_atom": 2.1, "centre_eV": -2.07, "lower_mark_eV": -6.2, "upper_mark_eV": -0.4}, "La 4f": {"electrons_per_atom": 0.2, "centre_eV": -1.19, "lower_mark_eV": -4.3, "upper_mark_eV": -0.1}, "Rh 4d": {"electrons_per_atom": 8.4, "centre_eV": -2.87, "lower_mark_eV": -5.5, "upper_mark_eV": -1.2}, "Pd 4d": {"electrons_per_atom": 9.2, "centre_eV": -3.72, "lower_mark_eV": -5.5, "upper_mark_eV": -2.1}, "Ga 4s": {"electrons_per_atom": 1.1, "centre_eV": -6.9, "lower_mark_eV": -9.4, "upper_mark_eV": -2.2}, "Ga 4p": {"electrons_per_atom": 2.0, "centre_eV": -3.53, "lower_mark_eV": -7.9, "upper_mark_eV": -0.7}}, "states_at_the_fermi_level_per_eV_per_atom": 0.33, "mean_states_per_eV_per_atom_in_ranges_from_the_fermi_level": {"−1.5 to 0 eV": 0.45, "−0.3 to 0 eV": 0.39, "0 to 0.3 eV": 0.37, "0 to 1.5 eV": 0.42}, "shares_at_the_fermi_level_percent": {"Ga 4p": 34, "La 5d": 20, "Rh 4d": 14, "Pd 4d": 14, "Ga 4s": 7, "La 4f": 4, "the rest": 6}, "states_at_the_fermi_level_per_eV_per_atom_of_its_element": {"La 5d": 0.54, "La 4f": 0.11, "Rh 4d": 0.38, "Pd 4d": 0.18, "Ga 4s": 0.047, "Ga 4p": 0.23}}, "ground_state": {"method": "r²SCAN", "program": "our DFT code", "energy_above_hull_meV_per_atom": 71, "magnetic_order": "none"}, "notes_on_the_results": {"notes": ["Within 1.5 eV of the Fermi level the density of states, per eV and atom and averaged over about 0.1 eV, is highest (0.70) at the lower end of that range. Within 1.5 eV of the Fermi level it is lowest (0.31) at −0.65 eV."]}, "run_times": {"this_property": ["Our DFT code, r²SCAN single point with density of states (8 atoms, 10×10×10 k-mesh, 18×18×18 k-mesh for the density of states): 34 s on 16 vCPUs (Intel Xeon)."]}}